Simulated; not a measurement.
{"formula": "HfCuGa2", "space_group": "P4/mmm", "property": "plasma frequency and Fermi velocity", "method": {"name": "r²SCAN", "program": "The DFT code and BoltzTraP2 26.3.1", "known_error": "In our tests on 28 metals, its plasma frequencies missed the measured ones by 13% in the median and were mostly too high, most of all in the magnets Fe and FeSn, at 1.7 and 2.6 times the measured."}, "notes": ["BoltzTraP2 interpolated the bands from 294 irreducible k-points. The sums over the Fermi surface are at 300 K, without spin–orbit coupling. The plasma frequency is Drude's, unscreened. All electrons are taken to have one mean free path λ, which isn't calculated. Correlations that make electrons heavier are left out."], "structure": {"cell": {"a": 3.99, "c": 3.924}, "sites": [["Hf", "1a", 0, 0, 0], ["Cu", "1c", 0.5, 0.5, 0], ["Ga", "2e", 0, 0.5, 0.5]], "relaxed_in": "r²SCAN", "starting_structure": "a calculated one from the Open Quantum Materials Database"}, "values": {"plasma_frequency_eV": 5.38, "rms_fermi_velocity_1e5_m_per_s": 7.65, "resistivity_times_mean_free_path_1e-16_ohm_m2": 14.0, "lowest_plasma_frequency_eV": 5.12, "highest_plasma_frequency_eV": 5.86, "resistivity_times_mean_free_path_along_best_axis_1e-16_ohm_m2": 11.3, "resistivity_times_mean_free_path_along_worst_axis_1e-16_ohm_m2": 15.9}, "ground_state": {"method": "r²SCAN", "program": "dft", "energy_above_hull_meV_per_atom": 7, "magnetic_order": "none"}, "notes_on_the_results": {"notes": ["The plasma frequency is 5.12 eV in the ab plane and 5.86 along c, with a root mean square of 5.38. On their own k-mesh, these sums have 0.30 states per eV and atom at the Fermi level.", "The resistivity times λ is 15.9 × 10⁻¹⁶ Ω m² in the ab plane and 11.3 along c, with a harmonic mean of 14.0."]}, "run_times": {"this_property": ["r²SCAN single point with band energies, 3 runs (4 atoms, 686 k-points): from 11 s (bands at 120 k-points) to 17 s (bands at 320 k-points) on 4 vCPUs (AMD EPYC), summing to 42 s.", "BoltzTraP2, band interpolation and Boltzmann transport, 2 runs (4 atoms, 3 bands): 11 s (120 irreducible k-points) and 12 s (294 irreducible k-points) on 4 vCPUs (AMD EPYC).", "Together these used 4.3 vCPU-minutes."]}}